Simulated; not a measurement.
{"molecule": "TaF2(NH2)", "what": "The cross section and rate for the ionisation of amidodifluorotantalum by electrons, with its polarisability, in the gas", "formula": "H2F2NTa", "ligands": {"NH2": "amido"}, "about": "Each species is calculated as one molecule in vacuum, in its lowest form found. Molecules are chosen to fill series, and some have never been made.", "series": ["The ions of MF2(NH2), in the gas", "The ions of TaF2X, in the gas", "The ions of TaFₙ(NH2), in the gas", "The ions of TaF₃₋ₙ(NH2)ₙ, in the gas"], "method": {"structure": "The lowest form found of the neutral, a singlet, from starts that the learned potential OrbMol-v2 proposed. It was relaxed in ωB97X-D3(BJ), in PySCF.", "cross_section": "The binary-encounter-Bethe (BEB) model of Kim and Rudd (Phys. Rev. A 50, 3954), a formula with no fitted constant, on the binding and kinetic energies of Hartree–Fock orbitals from PySCF 2.15.1. Those are in def2-TZVP. The level with the largest share (100%) of the orbital that ωB97X-D3(BJ)'s ion lacks is moved to ωB97M-V's vertical ionisation energy, as is any that lies above that, and the others keep Hartree–Fock's energies, which are often too deep. The rates depend strongly on those levels, so they're rougher than the peak. It's the total over all the ions that a collision gives, but leaves out excitation followed by autoionisation. Orbitals of like energies are listed together. Atoms beyond Ne have that basis uncontracted, and SBKJC core potentials, after Huo and Kim (Chem. Phys. Lett. 319, 576). Ionisation from those cores is left out.", "on_G₀W₀'s_levels": "The same sum, on ωB97X-D3(BJ)'s orbitals in that basis, with their binding energies from PySCF's G₀W₀ (density-fitted, by analytic continuation), and with no level moved. Each estimates a band of the photoelectron spectrum, without spin–orbit coupling, though beyond about 20 eV a real band often breaks up into satellites. Levels that DFT puts deeper than 40 eV only keep DFT's energies, and are marked so. A level's make-up is Löwdin's, in the free atoms' orbitals.", "dipole_and_polarisability": "ωB97M-V without its VV10 term, in PySCF, with all electrons in x2c-TZVPPall and diffuse functions. The polarisability is the electronic part alone, from the dipole in small static fields."}, "checks_against_measurements": ["On 1 measured peak cross section of a transition metal's compound, BEB on Hartree–Fock's levels is off by 0.30 Å² (2.0%), but that is too few to judge. BEB on G₀W₀'s levels is off by 9.7%.", "The rates, and the cross sections away from the peak, aren't checked.", "On 23 measured first photoelectron bands of transition metals' compounds (mostly closed shells), G₀W₀ is off by a mean of 0.25 eV (2.6%) and at most 0.7 eV, which passes the limit of 5% that was set beforehand. Their deeper levels aren't checked.", "On 16 measured polarisabilities (of hydrides, halides, three metallocenes and OsO4), ωB97M-V is off by a mean of 0.31 Å³ (3.6%), which passes the limit of 6% that was set beforehand, as do its trends. It had no case like this one, so this counts as unchecked."], "vertical_ionisation_energy_eV": {"ωB97M-V": 7.28, "PBE0-D3(BJ)": 7.1, "r²SCAN-D4": 6.97, "B2GP-PLYP-D3(BJ)": 7.17, "CCSD(T)": 7.24}, "Hartree–Fock_orbitals_[binding_eV,kinetic_eV,electrons]": [[7.6, 28.5, 2, "moved to the ionisation energy"], [12.1, 38.3, 2], [15.9, 50.9, 2], [17.5, 82.7, 4], [18.0, 76.6, 4], [18.1, 64.3, 2], [18.9, 52.5, 2], [19.2, 80.4, 2], [31.1, 51.1, 2], [41.5, 105.7, 2], [42.4, 104.9, 2], [50.0, 46.6, 2], [51.4, 48.0, 4], [89.5, 36.0, 2], [423.7, 601.8, 2], [715.4, 1013.4, 4]], "BEB_cross_section_Å²": {"8 eV": 0.217, "10 eV": 0.831, "12 eV": 1.36, "15 eV": 2.17, "20 eV": 3.51, "30 eV": 5.98, "50 eV": 8.12, "70 eV": 8.81, "100 eV": 8.85, "200 eV": 7.47, "500 eV": 4.66, "1000 eV": 2.9}, "its_peak": {"eV": 86, "Å²": 8.91}, "BEB_rate_coefficient_for_Maxwellian_electrons_m³_per_s": {"kT = 2 eV": {"value": 8.2e-16, "with_the_methods'_highest_and_lowest_ionisation_energies": [8.2e-16, 1e-15]}, "kT = 3 eV": {"value": 3.9e-15, "with_the_methods'_highest_and_lowest_ionisation_energies": [3.9e-15, 4.6e-15]}, "kT = 5 eV": {"value": 1.7e-14, "with_the_methods'_highest_and_lowest_ionisation_energies": [1.7e-14, 1.8e-14]}, "kT = 10 eV": {"value": 6.7e-14, "with_the_methods'_highest_and_lowest_ionisation_energies": [6.7e-14, 7.1e-14]}}, "on_G₀W₀'s_levels": {"G₀W₀_levels_[binding_eV,kinetic_eV,electrons,make-up]": [[6.9, 27.4, 2, "59% Ta 5d, 40% Ta 6s"], [11.3, 39.7, 2, "84% N 2p"], [14.6, 62.1, 2, "47% N 2p, 38% F 2p"], [15.4, 84.1, 4, "96% F 2p"], [15.7, 78.9, 2, "89% F 2p"], [16.0, 65.0, 2, "56% F 2p, 23% N 2p"], [16.2, 79.2, 2, "79% F 2p"], [16.9, 80.6, 2, "86% F 2p"], [17.7, 38.9, 2, "59% N 2p, 27% H 1s"], [27.2, 51.9, 2, "62% N 2s, 29% H 1s"], [35.7, 108.9, 2, "90% F 2s"], [36.5, 106.7, 2, "87% F 2s"], [45.3, 46.9, 2, "100% Ta 5p", "DFT's"], [46.6, 46.7, 4, "94% Ta 5p", "DFT's"], [80.4, 36.5, 2, "98% Ta 5s", "DFT's"], [392.6, 601.4, 2, "100% N 1s", "DFT's"], [674.0, 1012.9, 4, "100% F 1s", "DFT's"]], "BEB_cross_section_Å²": {"8 eV": 0.409, "10 eV": 1.11, "12 eV": 1.75, "15 eV": 2.67, "20 eV": 4.57, "30 eV": 7.34, "50 eV": 9.66, "70 eV": 10.3, "100 eV": 10.3, "200 eV": 8.57, "500 eV": 5.28, "1000 eV": 3.27}, "its_peak": {"eV": 82, "Å²": 10.4}, "BEB_rate_coefficient_for_Maxwellian_electrons_m³_per_s": {"kT = 2 eV": 1.2e-15, "kT = 3 eV": 5.2e-15, "kT = 5 eV": 2.1e-14, "kT = 10 eV": 8.3e-14}, "agreement": "Its first level, at 6.87 eV, is 5% below ωB97M-V's vertical ionisation energy without its spin–orbit shift. Its peak is 17% above that on Hartree–Fock's levels, and its rate at kT = 3 eV is 33% above theirs."}, "in_ωB97M-V": {"dipole_moment_D": 2.75, "mean_polarisability_Å³": 9.27}, "atoms_in_ωB97X-D3(BJ)_Å": "Ta 0.000 0.000 0.000; F -1.374 0.885 -0.877; F 0.013 -0.493 1.788; N 1.566 -0.446 -1.055; H 1.681 -0.232 -2.037; H 2.387 -0.922 -0.707", "run_times": ["ωB97X-D3(BJ) relaxations of a neutral species, with its vibrations, and its single points in four functionals and with spin–orbit coupling, and its ions at that structure, its Hartree–Fock orbitals and its dipole in small fields, in PySCF (6 atoms): 980 s on 4 vCPUs (AMD EPYC).", "ωB97X-D3(BJ) single points of a neutral and its cation, with the neutral's Hartree–Fock orbitals and G0W0 levels, in PySCF (6 atoms): 16 s on 4 vCPUs (AMD EPYC)."]}